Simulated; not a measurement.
{"formula": "Sr4Ru3O10", "space_group": "Cmce", "property": "magnetic moments under pressure", "method": {"name": "r²SCAN, from cells of slightly less and more volume with the shape and atoms relaxed, at 0 K", "program": "dft", "known_error": "In our tests of r²SCAN on three strongly magnetic metals, the net moment's fall with pressure was within 12% of the measured one in two of them, but three times too small in YFe₂, and in 29 crystals whose d ln m/d ln V was 1 or more, another meta-GGA found no magnetic order in half, and typically differed by a factor of two in the rest."}, "notes": ["The remaining notes are on the crystal's structure and ground state.", "Without a U, r²SCAN can turn an insulating oxide or halide with moments into a metal.", "r²SCAN can give a metal moments that are too large, or that the real one lacks, and can choose the wrong order."], "caution": "The crystal's structure or ground state is in some doubt; see the notes after the results.", "values": {"log_moment_slope_with_log_volume": 0.07, "hydrostatic_bulk_modulus_GPa": 165}, "structure": {"cell": {"a": 28.708, "b": 5.509, "c": 5.509}, "sites": [["Sr", "8d", 0.2961, 0, 0], ["Sr", "8d", 0.4303, 0, 0], ["Ru", "4a", 0, 0, 0], ["Ru", "8d", 0.1401, 0, 0], ["O", "8d", 0.0686, 0, 0], ["O", "8d", 0.2104, 0, 0], ["O", "8f", 0, 0.2031, 0.2969], ["O", "16g", 0.1389, 0.2145, 0.7146]], "relaxed_in": "r²SCAN", "starting_structure": "a measured one from the Crystallography Open Database"}, "ground_state": {"method": "r²SCAN", "program": "dft", "energy_above_hull_meV_per_atom": 0, "magnetic_order": "ferromagnetic", "kind_of_order_is_decided_in_this_method": false}, "notes_on_the_results": {"notes": ["With 2% less and more volume (steps of 0.02 in ln V), and the shape and atoms relaxed, in the same magnetic order, the pressure changes by +3.47 and −3.14 GPa, which is a bulk modulus of 165 GPa. Each 1% of volume changes a by 0.34%, b by 0.33% and c by 0.33%.", "The integral of the spin density's size, which is 0.36 μB per atom, changes by −0.14% when squeezed and by +0.14% when stretched, so d ln m/d ln V is 0.07. The net moment doesn't change.", "The remaining notes are on the crystal's structure and ground state.", "The magnetic order is undecided, since the lowest states are too close to rank with confidence.", "The ground state leaves out spin–orbit coupling, which is strong on Ru, and can change or remove the moments, and with them the order and any gap."]}, "run_times": {"this_property": ["r²SCAN relaxation in a fixed cell, 6 runs (34 atoms, 243 k-points, spin-polarised): from 2.7 min (3 steps) to 7.7 min (7 steps) on 16 vCPUs (AMD EPYC), summing to 34 min."]}}